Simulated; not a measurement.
{"formula": "YPd4As2", "space_group": "Cmmm", "property": "relaxed structure and formation energy", "method": {"name": "r²SCAN", "program": "dft", "known_error": "On compounds other than oxides and halides in our tests, it missed measured formation enthalpies by 0.06 eV per atom and volumes by 1.6% on average. Its competing phases and elements may have used any of our builds. Put on one zero, their energies agreed within 0.13 meV per atom in nine of ten, but about one magnetic run in fifty ended in another state."}, "notes": ["A learned potential took the relaxation's first steps, and DFT finished it. No distortion of lower symmetry was looked for, except any that an order of spins or orbitals brings, so the crystal may be unstable against one.", "The hull is built from a list of measured and predicted phases of these elements, in the same method. Most of those were relaxed by a learned potential and then loosely by DFT, which in a few left the potential's cell as it was.", "In our tests the cohesive energies of 22 transition metals missed by 0.4 eV per atom on average, and a compound carries its elements' errors in proportion.", "The states at the Fermi level are averaged over about 0.1 eV.", "A label such as Pd1 counts that element's sites, in the structure's order.", "The formation energy is relative to hcp Y (ferromagnetic in r²SCAN, unlike the real metal; the moments lower that metal by about 40 meV per Y atom), fcc Pd (ferromagnetic in r²SCAN, unlike the real metal; the moments lower that metal by about 10 meV per Pd atom) and black As (not its usual form)."], "structure": {"cell": {"a": 4.306, "b": 13.101, "c": 4.35}, "sites": [["Y", "2a", 0, 0, 0], ["Pd", "4i", 0, 0.3235, 0], ["Pd", "4j", 0, 0.1785, 0.5], ["As", "4j", 0, 0.4062, 0.5]], "relaxed_in": "r²SCAN", "before_relaxation": {"source": "a calculated one from the Alexandria database", "space_group": "Cmmm", "cell": {"a": 4.302, "b": 13.443, "c": 4.344}, "sites": [["Y", "2a", 0, 0, 0], ["Pd", "4i", 0, 0.3236, 0], ["Pd", "4j", 0, 0.1788, 0.5], ["As", "4j", 0, 0.4079, 0.5]]}}, "values": {"formation_energy_eV_per_atom": -0.702, "energy_above_hull_meV_per_atom": 80, "cohesive_energy_eV_per_atom": 4.45, "band_gap_eV": 0.0, "states_at_fermi_level_per_eV_per_atom": 0.38, "unenhanced_sommerfeld_coefficient_mJ_per_K2_per_mol_of_atoms": 0.89, "density_g_per_cm3": 8.99, "volume_Å3_per_atom": 17.53, "magnetic_order": "none", "dimensions_of_bonding": 3, "is_polar": false, "nearest_neighbours_Å": {"Pd–As": 2.42, "Y–Pd": 3.16}, "neighbours": {"Y": "8 Pd (4 at 3.16 and 4 at 3.19 Å) and 8 As at 3.30 Å", "Pd1": "2 As at 2.43 Å (127° apart), 8 Pd (4 at 2.89 and 4 at 3.06 Å) and 2 Y at 3.16 Å", "Pd2": "3 As (2 at 2.42 and 1 at 2.98 Å, the nearest two 125° apart), 8 Pd (2 at 2.85, 2 at 2.89 and 4 at 3.06 Å) and 2 Y at 3.19 Å", "As": "5 Pd (2 at 2.42, 2 at 2.43 and 1 at 2.98 Å), 1 As at 2.46 Å and 4 Y at 3.30 Å"}, "lowest_mixture_of_other_formulas": [{"formula": "Y3Pd7As4", "space_group": "C2/m", "share_of_atoms": 0.667, "formation_energy_eV_per_atom": -0.984, "structure_is_from": "Alexandria"}, {"formula": "Pd5As2", "space_group": "P6_3", "share_of_atoms": 0.333, "formation_energy_eV_per_atom": -0.376, "structure_is_by_analogy": true}], "energy_above_that_mixture_meV_per_atom": 80}, "notes_on_the_results": {"notes": ["Through its 8 As, Y shares faces with 4 Y, edges with 4 Y and 8 Pd, and corners with 24 Pd. Through its 2 As, Pd1 shares edges with 2 Y, and corners with 4 Y and 8 Pd (Pd–As–Pd 64 to 127°). Through its 3 As, Pd2 shares edges with 2 Y and 2 Pd, and corners with 8 Y and 8 Pd (Pd–As–Pd 64 to 125°).", "Another structure of this formula, one built by analogy with a form of YNi₄As₂, in space group P4_2/mnm, lies 71 meV per atom below the crystal. That structure has a formation energy of −0.772 eV per atom and 17.1 Å³ per atom, and is listed with 14 atoms in its primitive cell. On its own mesh of k-points, that structure's gap is zero in r²SCAN.", "No lower state came from starting with parallel spins."]}, "run_times": {"relaxation_and_ground_state": ["The learned potential PET-MAD, first guess at the structure, which DFT may not use (7 atoms): 13 s on 4 vCPUs (Intel Xeon).", "r²SCAN single point, 5 runs (7 atoms): from 15 s (270 k-points, spin-polarised, light settings) to 28 s (756 k-points) on 4 vCPUs (Intel Xeon), summing to 94 s.", "r²SCAN relaxation (7 atoms, 288 k-points, 6 steps): 31 s on 4 vCPUs (Intel Xeon).", "r²SCAN relaxation (7 atoms, 756 k-points, 6 steps): 19 s on 16 vCPUs (Intel Xeon).", "r²SCAN single point with band energies (7 atoms, 378 k-points, bands at 301 k-points): 12 s on 16 vCPUs (Intel Xeon).", "Together these used 17 vCPU-minutes."]}}